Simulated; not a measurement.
{"material": "amorphous Zn₅₈Sn₄₂ oxide", "nominal_atomic_percent": {"O": 58.68, "Sn": 17.36, "Zn": 23.97}, "how_its_cells_were_made": "The learned potential PET-MAD-S 1.6 cooled 6 melts of about 100 atoms (starting temperature 2900 to 3700 K) at 64 to 82 K/ps, with its pressure corrected to DFT's, to 45% of their starting temperature, and then to 300 K in a few ps. VASP, in r²SCAN+rVV10 without spin, then relaxed each glass's atoms and volume at 0 K. Springs kept the hot anions from pairing. So fast a quench leaves more disorder than a real glass has, and the composition may really crystallise or unmix.", "cell": "Number 2 of 6. One cell's values scatter about the glass's.", "atoms_in_the_cell": {"O": 60, "Sn": 18, "Zn": 24}, "structure": {"method": "A learned potential's quench, last relaxed in r²SCAN+rVV10 by our DFT code.", "cubic_cell_side_angstrom": 10.716, "positions_angstrom": {"O": [[9.38, 2.46, 1.58], [9.66, 5.89, 5.19], [5.73, 9.38, 3.6], [6.97, 7.53, 5.56], [5.14, 2.17, 5.74], [8.31, 7.66, 0.21], [1.24, 7.37, 4.01], [2.04, 5.47, 5.87], [1.07, 4.6, 0.1], [10.02, 0.72, 4.19], [6.66, 4.15, 1.61], [5.47, 1.52, 8.6], [1.32, 2.27, 2.03], [5.04, 9.3, 9.35], [8.21, 5.43, 7.6], [9.29, 8.37, 3.36], [10.03, 8.61, 6.21], [4.02, 4.23, 3.7], [2.96, 0.4, 7.28], [0.25, 6.35, 8.01], [3.27, 6.14, 1.98], [9.49, 5.45, 2.14], [4.55, 7.29, 7.12], [3.51, 3.91, 7.84], [4.96, 10.01, 6.13], [10.28, 3.23, 6.21], [5.6, 6.47, 0.86], [4.42, 0.62, 0.84], [10.6, 0.49, 7.38], [2.97, 6.38, 9.44], [8.78, 5.25, 10.25], [2.04, 9.57, 9.68], [5.73, 4.92, 6.4], [8.02, 10.35, 9.35], [3.68, 8.84, 1.78], [4.01, 1.21, 3.38], [1.33, 10.31, 1.78], [7.06, 6.93, 2.82], [7.56, 3.98, 4.28], [9.34, 10.31, 1.23], [3.97, 3.69, 0.38], [6.42, 9.31, 1.15], [8.75, 2.49, 9.35], [6.82, 1.5, 0.74], [1.14, 2.74, 8.28], [1.18, 4.5, 3.3], [6.26, 6.74, 9.18], [2.1, 2.18, 5.25], [0.05, 0.64, 10.11], [10.32, 8.64, 9.17], [2.65, 9.83, 4.72], [7.03, 1.22, 3.52], [2.02, 8.02, 6.82], [0.65, 7.62, 0.91], [2.85, 1.63, 9.96], [5.88, 3.97, 9.33], [4.11, 7.2, 4.25], [7.98, 8.09, 8.12], [8.03, 10.47, 6.12], [7.5, 2.82, 6.86]], "Sn": [[9.32, 6.77, 9.08], [0.31, 9.48, 0.22], [2.62, 5.79, 3.85], [6.48, 6.64, 7.21], [9.18, 9.75, 7.69], [8.64, 4.28, 5.92], [1.57, 0.76, 8.68], [0.11, 3.93, 1.68], [5.15, 2.22, 10.44], [0.47, 6.95, 6.03], [6.82, 8.66, 9.9], [5.17, 7.72, 2.46], [8.71, 1.09, 10.7], [3.67, 8.46, 5.78], [5.64, 0.29, 2.4], [7.66, 5.83, 1.19], [3.62, 0.82, 5.33], [5.42, 3.21, 7.47]], "Zn": [[7.78, 4.08, 9.11], [6.66, 9.39, 5.29], [3.74, 9.5, 0.01], [1.73, 7.8, 8.74], [10.6, 0.89, 2.43], [4.71, 10.58, 8.03], [2.57, 2.84, 3.41], [8.15, 8.89, 1.94], [10.55, 7.04, 2.61], [2.17, 9.06, 3.0], [9.59, 9.71, 4.69], [2.05, 6.27, 0.48], [2.34, 3.58, 9.71], [4.73, 4.71, 1.83], [8.28, 6.93, 4.31], [4.77, 5.71, 9.95], [7.69, 2.83, 2.59], [9.97, 2.44, 7.97], [7.21, 1.46, 5.46], [5.66, 4.0, 4.63], [1.81, 3.6, 6.64], [0.28, 1.48, 5.56], [3.33, 5.82, 7.49], [2.5, 1.09, 1.1]]}}, "density": {"method": "The volume that VASP's r²SCAN+rVV10 gave after the learned potential's quench.", "known_error": "It was 4% from the measured density (root mean square) in 45 oxide glasses and dense films.", "g_per_cm3": 6.3}, "thermal_conductivity": {"method": "Calculated by the harmonic theory of Allen and Feldman, in r²SCAN+rVV10 without spin, by our plane-wave PAW DFT code. That relaxed the cell's atoms again at its volume, to 0.003 eV/Å, and found its force constants by perturbation theory, at 500 eV and Γ. They were interpolated to 4×4×4 wavevectors, with the long-ranged forces of the Born charges. A mode's diffusivity sums its couplings to the others by the heat flux, and we gave that sum's delta function a Gaussian's standard deviation of 0.99 meV, which is four spacings of the lower half of the modes. The modes have Bose–Einstein statistics, and the structure is frozen at every temperature. Anharmonicity, the long free paths of sound waves, any electrons' heat and a film's interfaces are left out.", "known_error": "It usually reads low, and it failed its check on films. For about 55 bulk oxide glasses at room temperature, it gave a median 0.8 of the measured value, and 0.65 to 1.1 for eight in ten. About a quarter of those were measured as diffusivities, which we multiplied by our own heat capacities. For 19 oxide and nitride films the median was 0.8 too, but that range was 0.5 to 1.6, and it predicted the changes between one laboratory's films no better than assuming none. In–Zn and In–Ga–Zn oxides read 0.45 to 0.75, and no oxide of Hf or Zr could be checked. Other temperatures are nearly unchecked, and the cold values can be much lower still, as Si₃N₄'s was at 100 K.", "at_300_k_w_per_m_k": 0.819, "along_x_y_and_z_at_300_k_w_per_m_k": [0.78, 0.854, 0.823], "by_temperature_w_per_m_k": {"100 K": 0.464, "150 K": 0.606, "200 K": 0.703, "250 K": 0.771, "300 K": 0.819, "400 K": 0.877, "500 K": 0.908, "600 K": 0.927}}, "dielectric_response": {"method": "Perturbation theory in r²SCAN+rVV10 by our DFT code, on a shifted 2×2×2 mesh, with the ions' part from the harmonic modes at Γ. One soft mode can dominate that part in a cell.", "known_error": "These weren't themselves checked against measurements. In 356 oxide cells both constants were a median 2% above those of a method in VASP, whose static constant erred by about 25% against measured oxides. That one was 1.6 to 1.8 times too high for five of nine films with much La or Zr, and only 0.4 to 0.6 of the four highest measured constants, those of Nb₂O₅, SrTa₂O₆, LaLuO₃ and a bismuth borate.", "electronic_dielectric_constant": 4.35, "static_dielectric_constant": 16.2, "mean_born_charges_e": {"O": -2.09, "Sn": 4.04, "Zn": 2.19}}, "run_times": ["r²SCAN+rVV10 relaxation, perturbation theory with a field and Allen–Feldman sums in our DFT code (102 atoms): 639 s on 16 vCPUs (AMD EPYC)."]}